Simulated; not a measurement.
{"formula": "BeZnSi2P4", "space_group": "I-4", "property": "point defect", "of": {"defect": "Si on Be's site"}, "method": {"name": "r²SCAN supercell at one k-point, searched from several starting structures in PBEsol, corrected for its size, and set against HSE06's band edges", "program": "VASP 6.6.1, with our DFT code for the band edges and the permittivity, and pydefect 0.10.1 for the correction", "known_error": "This sort of defect wasn't checked systematically, but donors' levels deeper than 0.1 eV were 0.4 eV from measured ones on average, and anion vacancies' 0.6 eV; formation energies were 0.5 eV off for Schottky and Frenkel pairs, nearly all in halides, and a like calculation of neutral oxygen vacancies was 0.8 eV off."}, "notes": ["Charges from +2 to 0 were calculated, in a supercell of 48 atoms whose images lie 9.8 Å apart. There, at one mean-value k-point, away from Γ, VASP relaxed nine defect structures with PBEsol, and then, with r²SCAN, the best at each charge that the defect held. A relaxation stops, often at its first step in the second functional, once it is predicted to gain under 4 meV more in the first or 8 meV in the second, and that gain is counted. One that runs out of steps may have up to 50 meV left. The size correction (after Kumagai and Oba) uses a static permittivity of 10.5 to 10.8 by axis.", "Only the nearest neighbours are listed, so longer bonds may be left out.", "The remaining notes are on the crystal's structure and ground state.", "The gap in r²SCAN is typically 20 to 30% too narrow, by our tests."], "caution": "Some of these results are doubtful; see the notes after them.", "structure": {"cell": {"a": 5.242, "c": 10.356}, "sites": [["Be", "2a", 0, 0, 0], ["Zn", "2c", 0, 0.5, 0.25], ["Si", "2b", 0, 0, 0.5], ["Si", "2d", 0, 0.5, 0.75], ["P", "8g", 0.2372, 0.2519, 0.8803]], "relaxed_in": "r²SCAN", "starting_structure": "a calculated one from the Open Quantum Materials Database"}, "values": {"host_band_gap_eV": 1.97, "stable_charges": [2, 1, 0], "further_charges_may_be_stable": true, "transition_levels": [{"charges": "+2/+1", "above_valence_band_eV": 1.4, "below_conduction_band_eV": 0.57}, {"charges": "+1/0", "above_valence_band_eV": null, "below_conduction_band_eV": null}], "formation_energy_with_fermi_level_at_valence_band_top_eV": {"+2": -1.41, "+1": -0.01, "0": null}, "formation_energy_with_fermi_level_in_mid_gap_eV": 0.56, "growth_for_these_energies": {"favours_the_defect": "most", "chemical_potentials_from_elements_at_0_K_eV": {"Si": 0.0, "Be": -1.09}, "in_equilibrium_with": ["the phases into which the crystal would decompose, in its place", "solid BeSiP₂ from the Materials Project", "solid SiP from the Materials Project"]}, "opposite_growth": {"chemical_potentials_from_elements_at_0_K_eV": {"Si": -0.61, "Be": -0.39}, "in_equilibrium_with": ["the phases into which the crystal would decompose, in its place", "solid BeSiP₂ from the Materials Project", "solid ZnSiP₂ from the Materials Project", "solid BeP₂ from the Materials Project", "solid Zn₃P₂ from the Materials Project"], "adds_to_formation_energy_eV": 1.31}, "unpaired_electrons": {"+2": 0, "+1": 1}, "capture_of_a_carrier": {"charge_before": 1, "captures": "hole", "zero_phonon_line_eV": 1.4, "relaxation_energy_eV": 0.25, "mean_phonon_energy_meV": 43, "huang_rhys_factor": 5.7, "classical_barrier_to_nonradiative_capture_eV": 1.34, "emission_peak_if_radiative_eV": 1.15, "emission_width_at_300_K_eV": 0.29}}, "ground_state": {"method": "r²SCAN", "program": "our DFT code", "energy_above_hull_meV_per_atom": 10, "magnetic_order": "none"}, "notes_on_the_results": {"notes": ["Aligned by the mean electrostatic potential, HSE06's valence-band top lies 0.33 eV below r²SCAN's, and its conduction-band bottom 0.07 eV above r²SCAN's, whose gap is 1.58 eV with the supercell's settings. Unless it is said below, a deep level stays put while those edges move, so its depth changes by that edge's shift.", "The level (+1/0) isn't given: a further electron may well be held like the one before it, but this method can't show how deeply. It isn't known whether the defect can turn negative.", "At a charge of +2, it has 4 P at 2.27 Å, where Be had 4 P at 2.20 Å. At a charge of +1, with one unpaired electron and 69% of the atoms' spin on three Si and two P, it has 4 P at 2.26 to 2.28 Å, where Be had 4 P at 2.20 Å.", "These energies put the crystal 10 meV per atom above its competing phases of other formulas, which is within the functional's error, so it is taken as level with them, which narrows the chemical potentials' range or fixes them.", "At a charge of +1 the defect can capture a hole from the valence-band top, which frees 1.40 eV. The atoms then move, by 1.4 amu^½ Å in mass-weighted distance, and give 0.25 eV to phonons, so the emission peaks at 1.15 eV. Of that relaxation, 0.04 eV is the correction for the cell's size, mostly for the ions' polarisation beyond it. The motion and its forces are only those within the cell. By the forces that set off that motion, the phonons' mean energy is 43 meV, and so the Huang–Rhys factor is 5.7. That makes the band 0.24 eV wide at half its height in the cold, and 0.29 eV at 300 K. The two states' parabolas cross 1.3 eV up, which is the classical barrier to capture without light. Any error in HSE06's gap passes into these energies. Stiff modes rule the phonons' mean energy, so the Huang–Rhys factor is a lower bound. In our tests in GaN, this method's emission peaks were 0.15 to 0.9 eV too low.", "These further numbers aren't settled. By r²SCAN's own states, at +2, +1 and 0, (+1/0) lies 0.02 eV inside the conduction band. A carrier in a wide orbital is counted from its band edge there, and moves with it from r²SCAN to HSE06. The energy of so spread an electron depends on the cell. At its one k-point, the perfect crystal's lowest empty level lies 0.48 eV above the conduction-band bottom.", "These numbers aren't settled, and are only for information. With the Fermi level at the valence-band top, the formation energy came out at 1.91 eV or less at a charge of 0. A bound isn't a run's energy, but that of the next charge with a weakly bound carrier added.", "With the Fermi level less than 0.71 eV above the valence-band top its energy is below zero, so it would form until it had pushed the Fermi level back."]}, "run_times": {"this_property": ["Our DFT code, r²SCAN single point (8 atoms, 75 k-points): 6 s on 4 vCPUs (AMD EPYC).", "Our DFT code, HSE06 single point with band energies (8 atoms, 75 k-points, bands at 4 k-points): 61 s on 16 vCPUs (AMD EPYC).", "Our DFT code, r²SCAN single point with band energies (8 atoms, 128 k-points, bands at 4 k-points): 9 s on 4 vCPUs (AMD EPYC).", "Our DFT code, r²SCAN DFPT Γ-point phonons, permittivity and Born charges with their ground state (8 atoms, 5×5×5 k-mesh, further k-points of its own for the field's response): 15 s on 16 vCPUs (AMD EPYC).", "pydefect, finite-size charge corrections, 9 runs: 2 to 3 s each on 4 vCPUs (AMD EPYC), summing to 25 s.", "Its runs, timed or not, include those on the perfect crystal, and any on an element, but not those behind its hull of competing phases."]}}